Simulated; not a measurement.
{"formula": "Zr4AuAlN2", "space_group": "P-6m2", "property": "electric field gradients and quadrupole couplings", "method": {"name": "r²SCAN", "program": "dft", "known_error": "These runs use's own PAW data, which differ from the ground state's."}, "notes": ["The gradients are for atoms at rest. Vzz is the tensor's principal value of largest size. A coupling is the size of eQVzz/h, for the isotope's tabulated quadrupole moment Q (Stone, IAEA, INDC(NDS)-0833, 2021). A site's number counts its element's sites in the structure's order.", "Spin–orbit coupling is left out, which can move the gradients at and beside Au. In our tests it moved some heavy elements' by next to nothing, and Bi's in Bi₂Se₃ by over half.", "At Zr1, Zr2, Al and N, a coarser mesh of k-points may change the gradient by up to a quarter, or by 0.04 × 10²¹ V/m² where it is small."], "values": {"sites": {"Zr1": {"Vzz_1e21_V_per_m2": 2.84, "asymmetry": 0.0, "isotope": "91Zr", "quadrupole_coupling_size_MHz": 12.1, "highest_NQR_line_MHz": 3.63}, "Zr2": {"Vzz_1e21_V_per_m2": 3.11, "asymmetry": 0.0, "isotope": "91Zr", "quadrupole_coupling_size_MHz": 13.2, "highest_NQR_line_MHz": 3.97}, "Au": {"Vzz_1e21_V_per_m2": -51.2, "asymmetry": 0.0, "Vzz_axis": "along c", "isotope": "197Au", "quadrupole_coupling_size_MHz": 677, "highest_NQR_line_MHz": 338}, "Al": {"Vzz_1e21_V_per_m2": -5.23, "asymmetry": 0.0, "isotope": "27Al", "quadrupole_coupling_size_MHz": 18.5, "highest_NQR_line_MHz": 5.56}, "N": {"Vzz_1e21_V_per_m2": -0.44, "asymmetry": 0.0, "isotope": "14N", "quadrupole_coupling_size_MHz": 0.217, "highest_NQR_line_MHz": 0.162}}}, "structure": {"cell": {"a": 3.277, "c": 14.159}, "sites": [["Zr", "2g", 0, 0, 0.337], ["Zr", "2h", "1/3", "2/3", 0.159], ["Au", "1a", 0, 0, 0], ["Al", "1d", "1/3", "2/3", 0.5], ["N", "2i", "2/3", "1/3", 0.2464]], "relaxed_in": "r²SCAN", "starting_structure": "a calculated one from the Open Quantum Materials Database"}, "ground_state": {"method": "r²SCAN", "program": "dft", "energy_above_hull_meV_per_atom": 98, "magnetic_order": "none"}, "notes_on_the_results": {"notes": ["By Löwdin's projections in the DFT code, Au's d orbitals hold 9.56 electrons, and dxy + dx²−y² − (dxz + dyz)/2 − dz² is +0.09, with z along the axis of Vzz. These counts move charge from anions to cations, so they compare only between sites with like neighbours, and to about 0.03 electron. A positive imbalance makes Vzz more positive, but uneven p orbitals, which aren't counted, often outweigh it.", "The gradient at Au is less sure than the known error says. Those of linear gold(I) were 11 to 38% too small, and those of square-planar gold(III) up to 1.9 mm/s off, most of all where the measured one is near zero."]}, "run_times": {"this_property": ["r²SCAN single point with electric field gradients (8 atoms, 3,750 k-points): 1.7 min on 4 vCPUs (Intel Xeon).", "r²SCAN single point with electric field gradients on a coarser k-mesh as a check (8 atoms, 1,805 k-points): 32 s on 4 vCPUs (Intel Xeon).", "r²SCAN single point (8 atoms, 900 k-points): 57 s on 4 vCPUs (Intel Xeon).", "Together these used 13 vCPU-minutes."]}}